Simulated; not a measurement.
{"formula": "Sc6Bi2As", "space_group": "P-62m", "property": "a calculation that gave no result", "of": {"calculation": "magnetocrystalline anisotropy", "settings": {"functional": "r2SCAN", "self-consistent": false}}, "method": {"name": "magnetocrystalline anisotropy, for the crystal as relaxed in r²SCAN", "program": "dft"}, "caution": "The crystal's structure or ground state is in some doubt; see the notes after the results.", "structure": {"cell": {"a": 7.714, "c": 4}, "sites": [["Sc", "3f", 0.2425, 0, 0], ["Sc", "3g", 0.6107, 0, 0.5], ["Bi", "2c", "1/3", "2/3", 0], ["As", "1b", 0, 0, 0.5]], "relaxed_in": "r²SCAN", "starting_structure": "a calculated one from the Alexandria database"}, "ground_state": {"method": "r²SCAN", "program": "dft", "energy_above_hull_meV_per_atom": 20, "magnetic_order": "antiferromagnetic"}, "notes_on_the_results": {"notes": ["The anisotropy is not settled, since the spins' response to spin–orbit coupling could not be solved.", "The remaining notes are on the crystal's structure and ground state.", "DFT often gives a metal weak moments that the real one lacks, so this one's may not be real."]}, "run_times": {"this_calculation": ["r²SCAN single point with force-theorem magnetic anisotropy, stopped by an error (18 atoms, 90 k-points, spin-polarised): 3.0 min on 16 vCPUs (AMD EPYC)."]}}